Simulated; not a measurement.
{"formula": "La2BiO5", "space_group": "P2_1/c", "property": "band gap", "method": {"name": "HSE06, without phonons or spin–orbit coupling, but for the values that name the coupling", "program": "dft", "known_error": "In our tests HSE06 closed several narrow gaps, of up to 0.3 eV, and an optical one of 0.75 eV. A zero can also be false where the real crystal has a lower symmetry."}, "notes": ["The calculation keeps the crystal's symmetry, so it could miss a gap that needs orbitals or charges to order, or atoms to pair.", "The change that spin–orbit coupling makes to the gap is from HSE06 made self-consistent with it.", "A gap that the coupling opens usually lies between inverted bands."], "caution": "The crystal's structure or ground state is in some doubt; see the notes after the results.", "structure": {"cell": {"a": 9.864, "b": 7.71, "c": 7.077, "beta": 106.83}, "sites": [["La", "4e", 0.0169, 0.1279, 0.24], ["La", "4e", 0.3573, 0.1294, 0.051], ["Bi", "4e", 0.3197, 0.6078, 0.0621], ["O", "4e", 0.0993, 0.626, 0.984], ["O", "4e", 0.1082, 0.1159, 0.9406], ["O", "4e", 0.2825, 0.1, 0.3512], ["O", "4e", 0.3287, 0.6787, 0.3731], ["O", "4e", 0.4472, 0.1052, 0.7547]], "relaxed_in": "r²SCAN", "starting_structure": "a calculated one from the Alexandria database"}, "values": {"band_gap_eV": 0.0, "band_gap_with_spin_orbit_eV": 0.09}, "ground_state": {"method": "r²SCAN", "program": "dft", "energy_above_hull_meV_per_atom": 82, "band_gap_eV": 0.0, "band_gap_with_spin_orbit_eV": 0.0, "magnetic_order": "none"}, "notes_on_the_results": {"notes": ["The bands touch, cross or nearly do, so any gap is under 0.05 eV.", "The band edges aren't followed once the gap has closed, so how far the bands overlap or have crossed is unknown.", "The remaining notes are on the crystal's structure and ground state.", "The ground state's bands, in r²SCAN, touch or overlap only slightly, and that functional can close a real gap."]}, "run_times": {"this_property": ["HSE06 single point with band energies, 2 runs (32 atoms, 30 k-points): 73 s (bands at 9 k-points) and 79 s (bands at 8 k-points) on 32 vCPUs (AMD EPYC).", "HSE06+SOC single point with band energies, 5 runs (32 atoms, 30 k-points): from 33 min (bands at 4 k-points) to 45 min (bands at 10 k-points) on 8 vCPUs (AMD EPYC), summing to 3.4 h.", "Together these used 29 vCPU-hours."]}}